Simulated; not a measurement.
{"formula": "Ta2Fe3Ga", "space_group": "P6_3/mmc", "property": "magnetic ground state among collinear orders", "method": {"name": "r²SCAN", "program": "dft", "known_error": "On metals of V to Ni other than oxides and halides in our tests, it told rightly whether a magnet has a net moment or is an antiferromagnet in 82 of 96, made strong magnets' net moments 14% too large on average, and gave moments to 13 of 22 that have no magnetic order. Its competing phases and elements may have used any of our builds. Put on one zero, their energies agreed within 0.13 meV per atom in nine of ten, but about one magnetic run in fifty ended in another state."}, "notes": ["The moments are spins alone, and a site's is that within a sphere whose radius is about 0.4 of its atom's shortest bond.", "The values with spin–orbit coupling rest on a further run, with no atom moved and the spins started along c. All the others leave it out.", "Plain r²SCAN's moments in the antiferromagnetic metals that we tested were about right where the measured ones are large, but 1 to 2 μB too high where those are about 2 μB or less. Plain r²SCAN also gives moments, small or large, to many metals that have no magnetic order."], "caution": "Some of these results are doubtful; see the notes after them.", "structure": {"cell": {"a": 4.842, "c": 8.072}, "sites": [["Ta", "4f", "1/3", "2/3", 0.0645], ["Fe", "6h", 0.828, 0.656, 0.25], ["Ga", "2a", 0, 0, 0]], "relaxed_in": "r²SCAN", "starting_structure": "a calculated one from the Alexandria database"}, "values": {"magnetic_order": "antiferromagnetic", "kind_of_order_is_decided_in_this_method": true, "net_moment_μB_per_formula_unit": 0.0, "site_moments_μB": {"Ta": [0.21, -0.21], "Fe": [2.24, -2.24]}, "with_spin_orbit": {"sizes_of_spin_moments_μB": {"Ta": 0.2, "Fe": 2.24}}, "without_it_on_the_same_k_points": {"sizes_of_spin_moments_μB": {"Ta": 0.21, "Fe": 2.24}}, "list_of_orders": [{"order": "the ground state's order (spins opposed in none of the Fe–Fe pairs at 2.34 Å, none at 2.50 Å and all at 4.27 Å)", "energy_meV_per_magnetic_atom": -21}, {"order": "spins opposed in none of the Fe–Fe pairs at 2.34 Å, none at 2.50 Å and half at 4.27 Å", "energy_meV_per_magnetic_atom": -5.9}, {"order": "parallel spins", "energy_meV_per_magnetic_atom": 0}, {"order": "spins opposed in none of the Fe–Fe pairs at 2.34 Å, 2/3 at 2.50 Å and 2/3 at 4.27 Å", "energy_meV_per_magnetic_atom": 62}]}, "ground_state": {"method": "r²SCAN", "program": "dft", "energy_above_hull_meV_per_atom": 0}, "notes_on_the_results": {"notes": ["By their coarse meshes of k-points, the list's energies can be several meV off.", "Spins are parallel out to 4.19 Å, and opposed in all of the Fe–Fe pairs at 4.29 Å and in none at 4.84 Å. The spins form alternating (001) layers, 4.0 Å apart.", "This is the lowest state found from 19 collinear starts. The list's distances and energies, per Fe, are from rougher runs with fewer k-points, on the structure relaxed from parallel spins. With the two compared states relaxed and with the full k-points, this state lies 21 meV per Fe below parallel spins. The list leaves out further states, from +83 up."]}}